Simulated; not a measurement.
{"property": "core-level binding energies and their shifts (XPS)", "surface": "bare Si(100), with buckled dimers (p(2×2))", "species": "S (sulfur atom), adsorbed whole. It is bonded to 2 Si of the surface.", "structure_from": "r²SCAN+rVV10 in our DFT code relaxed it, after a search with a learned potential. It's the lowest structure found in which the adsorbate stays whole, and its reactions, which may lead lower, weren't searched for. In that functional it lies at -4.98 eV from the clean slab and the free adsorbate.", "series": ["Core levels after adsorption of single atoms on bare Si(100), with buckled dimers (p(2×2)), changing the element", "Core levels after adsorption of S on Si(100), changing how the surface is ended"], "slab": "The slab was cut from the bulk crystal, with 7 atomic layers and an H-capped back. The lowest 2 layers and their H are held. Here its cell has 56 Si, 16 H and S in all, on 1.18 nm², which makes 0.85 of the added species per nm². The p(2×2) buckling stands in for the real face's closely related c(4×2).", "definition": "A binding energy is the energy that takes one electron out of that atom's core shell, with the other electrons relaxed and the nuclei held, as in the main line of an X-ray photoelectron spectrum (XPS). It counts from the clean face's vacuum level, with the substrate's own lines held where they are on the clean face, as spectra are aligned in practice. A measured spectrum counts from the sample's Fermi level, and so lies several eV lower, so it's the distances between the lines here, the substrate's included, that compare with one. A shift is this line less the other, so that a positive one is a higher binding energy. Its initial-state part is the change in the depth of the shell's Kohn–Sham level without a hole, and its final-state part is the rest, which is negative where the hole is better screened. Satellites, multiplets and vibrations are left out.", "method": "Plane-wave PAW DFT in VASP 6.6.1, in r²SCAN, HSE06 and PBEsol, all on that one structure, with a cutoff of 450 eV, real-space projectors, Gaussian smearing of 0.05 eV, a shifted 2×2 mesh, and the Coulomb kernel cut off across the vacuum. The PAW files are Si_GW, H and S_GW. Each energy is the difference of two self-consistent total energies, with and without the hole (ΔSCF). The hole is spherical and has no spin, and the rest of the core is frozen. The runs have no spin. The electron leaves the slab. Our own classical correction turns the thin slab, with a hole in every cell, into a thick solid with one hole. It treats the hole as a charge in a layered dielectric (after Komsa and Pasquarello, Phys. Rev. Lett. 110, 095505, 2013), whose permittivity is the slab's own answer to a field in r²SCAN. With a hole the bands' fillings are held, with few or no empty bands, so VASP's warnings of too few bands and of their order are expected. The energy is minimised until a step gains under 3 meV, or for at most 16 steps (twice, if those still gain over 30), in PBEsol from the ground state's orbitals, and then in each other functional from the last one's. That aims at the state which grows out of the ground state, though where the hole pulls an empty level down, electrons can drift into it. HSE06 took one point of that mesh, plus r²SCAN's change from there to the whole mesh. Charges are Bader's, from critic2, and count the hole's own. They're only a rough guide to a shift, since a hole makes its atom's basin swell, and the border between two atoms of one element moves easily. So a species' gain of Bader electrons overstates what the hole draws from the slab, most of all where its atom is bonded to the surface. A bond here is a distance within about 0.4 Å of the sum of two covalent radii.", "scale": "The calculation gives only differences, so each functional is made to match one measured line of each element, which no shift depends on: S 2p3/2 at 170.2 eV in H2S gas (as given by Jolly, 1980); Si 2p3/2 at 107.1 eV in SiH4 gas (our estimate from the 107.3 eV that Ozaki et al., 2016 give for Si 2p, which we take for the doublet's centre).", "known_errors": "Our lab check was on bare and ended faces of Si, Ge, diamond and SiC, small organic molecules on Si and Ge, and bare III–V faces. r²SCAN missed 31 measured shifts between two lines of one element in one sample by 0.12 eV on average, or 25% of their mean size (HSE06 by 0.12 eV and PBEsol by 0.14 eV), and by 0.6 at most, and had the right sign in 24 of the 25 of 0.2 eV or more. It missed 6 distances between lines of unlike elements by 0.17 eV on average, or 0.06% (HSE06 by 0.16 eV and PBEsol by 0.24 eV), and by 0.3 at most. In a change of those from one species or surface to another it missed by 0.23 eV, or 25% of the changes' mean size. That met our own marks. It had no case like this one, with such a species on this sort of substrate, so these values' errors may be larger. On the molecules by which we chose the PAW files, r²SCAN's shifts differed on average from those of all-electron PySCF, whose whole core relaxes, by 0.29 eV for S (6%; 6 molecules; 0.05 eV in the final-state part alone) and 0.18 eV for Si (7%; 6 molecules; 0.11 eV in the final-state part alone). In tests on a few insulators and semiconductors, a line moved by 0.03 eV on average and 0.16 at most with the holes twice as far apart, at the same coverage (21 holes, in PBEsol); by 0.03 eV on average and 0.10 at most with a thicker slab (9 holes, in PBEsol); by 0.01 eV on average and 0.08 at most with a finer k-mesh (15 holes, in PBEsol); by 0.03 eV on average and 0.13 at most with a cutoff of 600 eV and exact projectors (9 holes, in r²SCAN). No shift of a surface species from a free molecule was checked against measurements, and such a one also has the error of the face's vacuum level. The lines are for this coverage, and include the field of the species in the other cells. In three PBEsol tests outside metals, a quarter of the coverage moved a line by 0.14 to 0.37 eV, or 14 to 27% of the species' change to the vacuum level. A line also depends on its structure: bonds 0.02 Å shorter moved one molecule's Hf 4f by 0.22 eV.", "substrate": {"about": "Its own lines are of a hole on one atom near the clean slab's middle, which is only 4 Å under its outermost atoms, moved by their initial-state shifts to the mean of that element's atoms there.", "binding_energy_eV": {"Si 2p3/2": {"r²SCAN": 104.24, "HSE06": 104.29, "PBEsol": 104.34}}, "standard_deviation_of_those_atoms'_levels_in_r²SCAN_eV": {"Si": 0.17}, "electronic_permittivity_in_the_slab's_middle_in_r²SCAN": 12.6, "change_of_the_vacuum_level_from_the_clean_face's_in_r²SCAN_eV": 0.05}, "lines": [{"line": "S 2p3/2", "atom": "S1", "which_is": "S, bonded to 2 Si of the surface", "atoms_like_it_with_itself": 1, "bond_lengths_ang": {"surface Si": [2.15, 2.19]}, "height_over_the_clean_face's_outermost_heavy_atom_ang": 1.4, "binding_energy_eV": {"r²SCAN": 166.6, "HSE06": 166.55, "PBEsol": 166.62}, "shifts": [{"from": "free H2S's S bonded to 2 H", "eV": {"r²SCAN": -3.6, "HSE06": -3.65, "PBEsol": -3.58}, "initial-state_part_in_r²SCAN_eV": 0.22, "final-state_part_in_r²SCAN_eV": -3.82}], "in_r²SCAN": {"bader_charge_without_and_with_the_hole_e": [-1.22, -0.75], "species'_gain_of_bader_electrons_with_the_hole": 0.53, "correction_for_the_hole's_images_already_included_eV": 2.37}}, {"line": "Si 2p3/2", "atom": "Si2", "which_is": "surface Si bonded to 3 Si, and to S of the species", "atoms_like_it_with_itself": 2, "bond_lengths_ang": {"Si": [2.31, 2.35, 2.35], "species S": [2.19]}, "height_over_the_clean_face's_outermost_heavy_atom_ang": -0.5, "binding_energy_eV": {"r²SCAN": 104.4, "HSE06": 104.45, "PBEsol": 104.49}, "shifts": [{"from": "the substrate's own line", "eV": {"r²SCAN": 0.16, "HSE06": 0.15, "PBEsol": 0.15}, "initial-state_part_in_r²SCAN_eV": 0.11, "final-state_part_in_r²SCAN_eV": 0.05}], "in_r²SCAN": {"bader_charge_without_and_with_the_hole_e": [0.35, -0.8], "range_of_the_like_atoms'_initial-state_shifts_from_this_one_eV": [0.0, 0.22], "correction_for_the_hole's_images_already_included_eV": 2.28}}], "agreement_of_the_functionals": {"shifts_whose_sign_they_agree_on": 2, "shifts_whose_sign_they_disagree_on": 0, "their_mean_span": "0.04 eV, or 2% of the shifts' mean size"}, "clean_face's_top_atoms'_binding_energies_in_r²SCAN_eV": ["Si bonded to 3 Si, 0.0 Å deep: 103.74", "Si bonded to 4 Si, 1.5 Å deep: 104.27", "Si bonded to 3 Si, 0.7 Å deep: 104.46"], "structure": {"about": "In Å, with z along the outward normal. The atoms with lines are numbered, and the rest of the species and the slab's nearest atoms follow.", "cell_ang": [[10.872, 0.0, 0.0], [0.0, 10.872, 0.0], [0.0, 0.0, 21.0]], "atoms": ["S1 0.00 0.00 0.00", "Si2 0.84 -0.84 -1.83", "Si -0.79 0.79 -1.84", "Si 2.70 0.19 -2.83", "Si -0.19 -2.70 -2.83", "Si -1.38 -1.36 -4.36", "Si 1.36 1.38 -4.36"]}, "run_times": ["the ground state of a slab in VASP, in PBEsol and then r²SCAN, with its answer to a field (73 atoms): 471 s on 16 vCPUs (AMD EPYC).", "the ground state of a slab in VASP, in PBEsol and then r²SCAN and then HSE06 (73 atoms): 383 s on 16 vCPUs (AMD EPYC).", "a core hole of a slab in VASP, in PBEsol and then r²SCAN, 2 runs (73 atoms): 185 to 203 s each on 16 vCPUs (AMD EPYC, Intel Xeon).", "a core hole of a slab in VASP, in PBEsol and then r²SCAN and then HSE06, 2 runs (73 atoms): 269 to 292 s each on 16 vCPUs (AMD EPYC)."]}